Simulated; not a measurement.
{"formula": "Ni2VSn", "space_group": "C2/m", "property": "relaxed structure and formation energy", "method": {"name": "r²SCAN", "program": "dft", "known_error": "On magnetic metals in our tests, it missed measured formation enthalpies by 0.08 eV per atom and volumes by 2% on average. Its competing phases and elements may have used one too. Put on one zero, their energies agreed within 0.13 meV per atom in nine of ten, but about one magnetic run in fifty ended in another state."}, "notes": ["A learned potential took the relaxation's first steps, and DFT finished it. No distortion of lower symmetry was looked for, except any that an order of spins or orbitals brings, so the crystal may be unstable against one.", "The values with spin–orbit coupling rest on a further run, with no atom moved and the spins started along c. All the others leave it out.", "The hull is built from a list of measured and predicted phases of these elements, in the same method. Most of those were relaxed by a learned potential and then loosely by DFT, which in a few left the potential's cell as it was.", "In our tests the cohesive energies of 22 transition metals missed by 0.4 eV per atom on average, and a compound carries its elements' errors in proportion.", "The states at the Fermi level are averaged over about 0.1 eV.", "A label such as Ni1 counts that element's sites, in the structure's order.", "r²SCAN puts grey tin, the reference for Sn, about 0.1 eV per atom too far below white tin, the metal (against the real difference in Mehl et al., arXiv:2010.07168). So a metal's formation energy can be about 0.1 eV too high for each Sn atom, as our fit to measured intermetallics also finds, with a wide scatter. That changes its energy above the hull only where elemental Sn is a competing phase.", "r²SCAN can give a metal moments that are too large, or that the real one lacks, and can choose the wrong order."], "structure": {"cell": {"a": 7.55, "b": 4.149, "c": 7.574, "beta": 113.27}, "sites": [["Ni", "4i", 0.1224, 0, 0.3716], ["Ni", "4i", 0.3746, 0, 0.1251], ["V", "4i", 0.2513, 0, 0.7503], ["Sn", "2a", 0, 0, 0], ["Sn", "2d", 0, 0.5, 0.5]], "relaxed_in": "r²SCAN", "before_relaxation": {"source": "a measured one from the Crystallography Open Database", "space_group": "Fm-3m", "cell": {"a": 6.035}, "sites": [["Ni", "8c", 0.25, 0.25, 0.25], ["V", "4a", 0, 0, 0], ["Sn", "4b", 0.5, 0.5, 0.5]]}}, "values": {"formation_energy_eV_per_atom": -0.133, "energy_above_hull_meV_per_atom": 84, "cohesive_energy_eV_per_atom": 4.44, "band_gap_eV": 0.0, "states_at_fermi_level_per_eV_per_atom": 0.61, "unenhanced_sommerfeld_coefficient_mJ_per_K2_per_mol_of_atoms": 1.43, "density_g_per_cm3": 8.75, "volume_Å3_per_atom": 13.62, "magnetic_order": "antiferromagnetic", "kind_of_order_is_decided_in_this_method": true, "net_moment_μB_per_formula_unit": 0.0, "formation_energy_with_spin_orbit_eV_per_atom": -0.131, "band_gap_with_spin_orbit_eV": 0.0, "states_at_fermi_level_with_spin_orbit_per_eV_per_atom": 0.61, "dimensions_of_bonding": 3, "is_polar": false, "nearest_neighbours_Å": {"Ni–Sn": 2.59, "Ni–V": 2.6}, "neighbours": {"Ni1": "4 Sn (1 at 2.59, 2 at 2.61 and 1 at 2.62 Å), 4 V (3 at 2.60 and 1 at 2.64 Å) and 4 Ni (2 at 2.92 and 2 at 2.97 Å)", "Ni2": "4 V (1 at 2.60, 2 at 2.61 and 1 at 2.62 Å), 4 Sn (1 at 2.60 and 3 at 2.61 Å) and 4 Ni (2 at 2.92 and 2 at 2.94 Å)", "V": "8 Ni at 2.60 to 2.64 Å and 6 Sn at 2.93 to 3.16 Å", "Sn1": "8 Ni (2 at 2.59, 2 at 2.60 and 4 at 2.61 Å) and 6 V (4 at 2.93 and 2 at 3.16 Å)", "Sn2": "8 Ni (6 at 2.61 and 2 at 2.62 Å) and 6 V (4 at 2.94 and 2 at 3.15 Å)"}, "lowest_mixture_of_other_formulas": [{"formula": "Ni6Sn5", "space_group": "C2/c", "share_of_atoms": 0.423, "formation_energy_eV_per_atom": -0.226, "structure_is_from": "our own calculations"}, {"formula": "VNi2", "space_group": "Immm", "share_of_atoms": 0.404, "formation_energy_eV_per_atom": -0.226, "structure_is_from": "the Materials Project"}, {"formula": "V2Sn", "space_group": "I4/mmm", "share_of_atoms": 0.173, "formation_energy_eV_per_atom": -0.17, "structure_is_from": "OQMD"}], "energy_above_that_mixture_meV_per_atom": 84}, "measured": ["Measured at an unlisted temperature, in space group Fm-3m: a = 6.035 Å (Dopovidi Akademii Nauk Ukrains'koi RSR, page 1606, 1963; COD 1522212). The relaxed volume is 0.8% smaller. The relaxed crystal is less symmetric than the measured one: its cell's shape differs by strains of up to 4.8%, and its atoms are displaced by up to 0.03 Å. The measured crystal has half as many atoms in its primitive cell.", "Measured on VNi2Sn (Fm-3m): volume 13.74 Å³/atom (diffraction)."], "notes_on_the_results": {"notes": ["The crystal's structure is within 0.1 Å of space group I4/mmm.", "The crystal's relaxation began in space group Fm-3m with 4 atoms in the primitive cell, and didn't keep that symmetry.", "The formation energy is relative to ferromagnetic fcc Ni, bcc V and grey Sn.", "No other structure of this formula was found to lie lower."]}, "run_times": {"relaxation_and_ground_state": ["r²SCAN single point, 6 runs: from 5 s (4 atoms, 9×9×9 k-mesh, light settings) to 18 s (8 atoms, 512 k-points, spin-polarised, light settings) on 4 vCPUs (AMD EPYC), summing to 59 s.", "r²SCAN single point, 8 runs (spin-polarised): from 10 s (16 atoms, 256 k-points, light settings) to 70 s (16 atoms, 1,024 k-points) on 16 vCPUs (AMD EPYC), summing to 2.9 min.", "r²SCAN relaxation (4 atoms, 9×9×9 k-mesh, spin-polarised, 4 steps): 9 s on 4 vCPUs (AMD EPYC).", "r²SCAN relaxation, 4 runs (spin-polarised): from 11 s (4 atoms, 16×16×16 k-mesh, 4 steps) to 29 s (8 atoms, 2,048 k-points, 6 steps) on 16 vCPUs, summing to 83 s.", "r²SCAN single point with band energies (16 atoms, 1,024 k-points, bands at 282 k-points, spin-polarised): 74 s on 16 vCPUs (AMD EPYC).", "r²SCAN single point with density of states (16 atoms, 80 k-points, 640-point k-mesh for the density of states, spin-polarised): 24 s on 16 vCPUs (AMD EPYC).", "r²SCAN+SOC single point with density of states (16 atoms, 80 k-points, 640-point k-mesh for the density of states): 32 min on 16 vCPUs (AMD EPYC).", "Together these used 10 vCPU-hours."]}}